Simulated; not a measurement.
{"material": "amorphous SiO₂/largely crystalline HfO₂ with an oxide layer of 75% Sm and 25% P", "family": "dipole layers between amorphous silica and largely crystalline hafnia", "design": {"dopant": "Sm", "codopant": "P", "share": 25}, "added_cations_1e14_per_cm2": {"P": 1.81, "Sm": 5.44}, "method": "Learned potentials made this structure. NEP89 quenched the two films, and PET-MAD relaxed them, and then, with every mass set to 25 u, melted the middle of the stack at 5000 K, held it at 3200 K for 4.5 ps, cooled it to 1400 K in 9 ps and then to 100 K, and relaxed it. r²SCAN in our DFT code at 500 eV (PAW, Γ point, dipole correction) then relaxed it for up to 12 steps, towards 0.12 eV/Å. Atoms tagged 0 stayed where the potentials put them, and those tagged 2 moved as one body. The undoped stacks' and crystalline oxides' values were calculated beforehand in our DFT code, with the same PAW files. A threshold shift is the vacuum step of a blank, which is the same stack with a layer of HfO₂, less this stack's. The learned potential is poor for open 4f shells, so it melted Y in place of Sm, and only the DFT relaxation tells the two apart. There Sm is trivalent, with its 4f electrons held in the core, so their levels are left out of the gap. In trials with P alone, no chain of bonds joined the silica to the hafnia in 3 of 16 cells. The shift of such a cell is that of two separate faces with the oxide between them, and not of a bonded gate stack.", "check_against_measurements": "This method missed its check: for six elements, differences between mean shifts were 0.32 V off, where 0.25 was allowed and predicting no change gives 0.44. That supports a large change's direction, and not its size. The other quantities are unchecked. No measured shift was compared for P. No measured shift was compared for Sm.", "limits": "There is no silicon channel, gate metal or fixed charge, and the layer was put at the interface by hand. The potentials have no explicit long-range electrostatics. PET-MAD's energies favour large dipoles more than r²SCAN's do, so it probably exaggerates differences between layers. The slab's free faces can set its gap. The melt's height is fixed by an assumed volume for each oxide, which the added thickness mostly repeats.", "note": "This is one small glass. Its step scatters from glass to glass by 0.6 to 1.2 V, depending on the layer, so only the mean of many is a prediction. A state's shares are as our DFT code divides it among the atoms, and another division would give other shares.", "caution": "Some of these results are doubtful; see the notes after them.", "zero_of_the_shifts": "The blank only adds HfO₂ to HfO₂, which should shift nothing, yet its vacuum step lies 0.26 ± 0.05 V from that of the stack with no layer, for an unknown cause. So the zero of these shifts is unsure by about that much, and those from the blank were mostly more negative than the measured ones.", "threshold_shift_of_all_cells_V": {"mean": -0.531, "standard_error": 0.08, "cells": 126, "mean_from_the_stack_with_no_layer": -0.278}, "r2SCAN": {"vacuum_step_hafnia_less_silica_eV": -0.277, "slab_gap_eV": 4.418, "highest_filled_state_shares": {"O": 0.94, "Si": 0.0, "Hf": 0.03, "Sm": 0.03, "P": 0.0}, "lowest_empty_state_shares": {"O": 0.68, "Si": 0.21, "Hf": 0.03, "Sm": 0.08, "P": 0.0}, "threshold_shift_V": -1.224, "largest_force_left_eV_per_angstrom": 0.103, "dopants": {"P": {"effective_coordination_number": 3.98, "oxygen_bond_angstrom": 1.528, "share_of_its_oxygens_on_Si": 0.12, "share_of_its_oxygens_on_Hf": 0.38}, "Sm": {"effective_coordination_number": 5.18, "oxygen_bond_angstrom": 2.311, "share_of_its_oxygens_on_Si": 0.46, "share_of_its_oxygens_on_Hf": 0.42}}, "Si_O_Si_bridges": 43, "oxygens_on_one_Si": 10, "O_O_bonds": 0}, "structure_from_the_learned_potentials": {"cell_angstrom": [10.5, 10.5, 30.0], "elements": "O Si O O O O Si O O O Si O O O Si O O Si O Si O Si O O O Si O Si Si O Si Si O O O O Si O O O O O Si O O O O O Si Si Si Si O O O O O O O O Si O O Si Si Si O O Si O Si O O Hf O Hf Hf Hf Hf O Hf O Hf Hf O O Hf O Hf O Hf O Hf O O Hf O O O Hf O Hf O O O O O O O O O O Hf O O O O O O O O O O O Hf Hf Hf O Hf O O Hf O O O O Hf O Hf O Hf O O O O O O O O O Sm Sm Sm Sm O O Sm O P O O O O Sm P O", "tags": "0101000010011010010001010111010000100011110111101101010110111110100100111122112212211212121122221111122122211221212221111222122111121211122221211111111111111111111111", "positions_angstrom": [[2.121, 7.28, 5.423], [6.153, 8.526, 10.111], [10.264, 1.556, 8.158], [4.804, 6.528, 14.466], [2.691, 8.242, 7.912], [8.355, 8.876, 6.978], [4.831, 10.38, 6.307], [0.05, 10.174, 6.197], [7.522, 4.777, 10.249], [6.27, 8.581, 8.546], [0.687, 0.964, 6.934], [2.915, 9.999, 12.416], [1.018, 2.501, 10.362], [10.127, 7.461, 5.794], [0.07, 7.385, 11.289], [0.096, 8.623, 8.21], [5.405, 4.219, 6.573], [6.077, 5.475, 10.234], [1.073, 3.748, 7.763], [0.381, 2.865, 8.917], [3.674, 9.359, 5.728], [9.116, 4.702, 10.512], [3.021, 3.514, 5.9], [9.579, 6.247, 10.698], [0.8, 4.905, 5.439], [3.424, 6.142, 15.211], [2.262, 7.167, 14.819], [6.631, 1.123, 12.908], [0.868, 6.426, 6.007], [6.21, 7.026, 10.743], [1.425, 3.586, 6.188], [3.498, 0.993, 8.529], [4.831, 1.484, 5.833], [4.603, 10.494, 7.899], [7.36, 9.409, 10.672], [6.742, 6.724, 6.816], [9.913, 8.779, 6.748], [4.023, 2.496, 8.132], [3.552, 0.813, 10.139], [1.805, 3.625, 12.546], [8.075, 0.319, 12.682], [6.581, 4.581, 13.783], [6.857, 8.356, 7.06], [5.244, 4.725, 11.387], [0.77, 6.96, 12.678], [9.653, 3.9, 9.237], [4.715, 8.983, 10.776], [1.055, 6.288, 7.626], [2.852, 3.36, 13.753], [0.726, 7.326, 14.276], [1.317, 7.613, 8.516], [8.187, 9.262, 12.076], [0.813, 2.128, 5.785], [9.676, 8.732, 11.653], [2.126, 0.716, 7.677], [5.367, 0.32, 12.277], [0.109, 1.646, 12.858], [6.137, 9.443, 6.064], [6.664, 2.551, 12.161], [1.256, 7.512, 10.144], [4.039, 10.389, 11.378], [9.699, 3.864, 11.787], [2.851, 4.681, 14.728], [5.452, 5.758, 7.186], [5.745, 3.824, 12.67], [3.242, 7.932, 6.395], [4.287, 6.706, 6.58], [0.334, 8.833, 14.566], [4.372, 2.923, 6.588], [5.309, 5.519, 8.793], [0.508, 2.882, 11.907], [7.329, 8.349, 13.078], [4.252, 9.693, 20.897], [7.497, 5.845, 19.034], [2.562, 3.419, 22.556], [4.312, 4.833, 23.042], [4.63, 7.184, 18.234], [4.224, 0.496, 19.128], [4.312, 10.08, 23.055], [6.066, 5.945, 22.761], [6.273, 8.594, 20.474], [9.561, 3.415, 22.56], [0.812, 4.83, 23.042], [2.33, 8.716, 20.43], [3.829, 5.764, 16.747], [2.562, 0.693, 22.759], [9.584, 8.896, 20.416], [4.311, 8.706, 24.527], [6.076, 1.678, 16.533], [7.808, 3.457, 24.514], [6.08, 3.164, 20.404], [9.96, 2.417, 18.992], [9.563, 2.164, 24.144], [2.561, 8.667, 22.572], [4.309, 3.461, 24.512], [0.813, 10.078, 23.055], [0.57, 7.482, 20.322], [9.519, 5.335, 19.157], [2.45, 2.187, 14.766], [0.938, 6.126, 18.78], [7.905, 2.229, 20.482], [7.814, 4.831, 23.045], [0.812, 6.265, 24.572], [8.069, 7.645, 19.893], [4.313, 1.022, 24.572], [6.059, 3.42, 22.558], [6.06, 8.668, 22.572], [6.172, 1.338, 18.612], [7.704, 4.746, 20.921], [0.813, 1.02, 24.574], [0.815, 3.459, 24.512], [2.904, 7.132, 19.314], [2.562, 7.412, 24.151], [6.45, 4.152, 18.718], [7.818, 6.264, 24.575], [9.562, 0.688, 22.764], [6.064, 0.693, 22.761], [0.612, 7.56, 17.538], [5.379, 9.091, 18.772], [0.588, 4.838, 16.879], [2.363, 4.609, 18.762], [9.564, 5.943, 22.757], [9.56, 8.664, 22.57], [4.312, 6.266, 24.571], [9.511, 3.71, 20.415], [7.811, 10.078, 23.057], [6.063, 2.168, 24.142], [9.876, 3.776, 14.968], [2.811, 3.406, 20.313], [4.426, 1.922, 20.593], [0.78, 9.958, 20.982], [2.563, 2.169, 24.141], [2.484, 9.909, 18.81], [2.561, 5.945, 22.756], [4.775, 9.604, 14.689], [0.908, 4.31, 20.899], [8.425, 1.228, 18.787], [7.813, 1.019, 24.577], [9.564, 7.411, 24.151], [0.812, 8.706, 24.527], [6.064, 7.414, 24.153], [4.36, 4.474, 20.879], [7.808, 8.705, 24.528], [5.716, 6.746, 19.938], [4.346, 3.16, 13.18], [10.213, 6.243, 14.972], [3.061, 2.142, 18.548], [4.578, 0.298, 16.857], [8.534, 5.206, 16.515], [7.799, 9.953, 20.902], [1.436, 0.229, 13.968], [0.716, 9.63, 17.129], [6.312, 5.151, 15.839], [5.248, 8.174, 13.15], [5.117, 3.32, 16.317], [4.03, 8.327, 16.667], [9.095, 1.798, 14.738], [6.682, 1.352, 14.528], [9.917, 4.992, 15.88], [9.515, 10.03, 18.692], [8.048, 1.776, 16.832], [6.438, 6.625, 17.446], [0.004, 0.66, 15.674], [2.766, 3.556, 16.9], [3.977, 9.659, 15.971], [2.52, 10.032, 15.784]]}, "structure_after_r2SCAN": {"cell_angstrom": [10.5, 10.5, 30.0], "elements": "O Si O O O O Si O O O Si O O O Si O O Si O Si O Si O O O Si O Si Si O Si Si O O O O Si O O O O O Si O O O O O Si Si Si Si O O O O O O O O Si O O Si Si Si O O Si O Si O O Hf O Hf Hf Hf Hf O Hf O Hf Hf O O Hf O Hf O Hf O Hf O O Hf O O O Hf O Hf O O O O O O O O O O Hf O O O O O O O O O O O Hf Hf Hf O Hf O O Hf O O O O Hf O Hf O Hf O O O O O O O O O Sm Sm Sm Sm O O Sm O P O O O O Sm P O", "tags": "0101000010011010010001010111010000100011110111101101010110111110100100111122112212211212121122221111122122211221212221111222122111121211122221211111111111111111111111", "positions_angstrom": [[2.121, 7.28, 5.423], [6.201, 8.486, 10.1], [10.264, 1.556, 8.158], [4.819, 6.392, 14.472], [2.691, 8.242, 7.912], [8.355, 8.876, 6.978], [4.831, 10.38, 6.307], [0.05, 10.174, 6.197], [7.535, 4.766, 10.2], [6.27, 8.581, 8.546], [0.687, 0.964, 6.934], [2.982, 9.736, 12.332], [1.029, 2.505, 10.336], [10.127, 7.461, 5.794], [0.077, 7.381, 11.273], [0.096, 8.623, 8.21], [5.405, 4.219, 6.573], [6.089, 5.449, 10.226], [1.073, 3.748, 7.763], [0.381, 2.865, 8.917], [3.674, 9.359, 5.728], [9.126, 4.736, 10.476], [3.021, 3.514, 5.9], [9.553, 6.296, 10.632], [0.8, 4.905, 5.439], [3.42, 6.031, 15.192], [2.271, 7.056, 14.752], [6.593, 1.055, 12.842], [0.868, 6.426, 6.007], [6.238, 6.992, 10.736], [1.425, 3.586, 6.188], [3.498, 0.993, 8.529], [4.831, 1.484, 5.833], [4.603, 10.494, 7.899], [7.429, 9.345, 10.638], [6.742, 6.724, 6.816], [9.913, 8.779, 6.748], [4.023, 2.496, 8.132], [3.515, 0.775, 10.133], [1.825, 3.611, 12.483], [8.055, 0.279, 12.644], [6.622, 4.43, 13.75], [6.857, 8.356, 7.06], [5.266, 4.691, 11.372], [0.771, 6.896, 12.638], [9.664, 3.915, 9.21], [4.738, 8.942, 10.64], [1.055, 6.288, 7.626], [2.867, 3.282, 13.676], [0.726, 7.234, 14.248], [1.317, 7.613, 8.516], [8.214, 9.224, 12.067], [0.813, 2.128, 5.785], [9.736, 8.753, 11.661], [2.126, 0.716, 7.677], [5.352, 0.236, 12.207], [0.057, 1.635, 12.726], [6.137, 9.443, 6.064], [6.653, 2.464, 12.056], [1.271, 7.51, 10.137], [4.048, 10.284, 11.306], [9.735, 3.935, 11.752], [2.874, 4.579, 14.669], [5.452, 5.758, 7.186], [5.762, 3.734, 12.621], [3.242, 7.932, 6.395], [4.287, 6.706, 6.58], [0.294, 8.723, 14.548], [4.372, 2.923, 6.588], [5.309, 5.519, 8.793], [0.505, 2.906, 11.867], [7.355, 8.299, 13.045], [4.186, 9.651, 20.842], [7.458, 5.825, 19.019], [2.488, 3.396, 22.491], [4.238, 4.811, 22.977], [4.586, 7.107, 18.2], [4.156, 0.431, 19.117], [4.238, 10.058, 22.99], [5.992, 5.923, 22.697], [6.207, 8.542, 20.43], [9.486, 3.393, 22.495], [0.738, 4.808, 22.977], [2.254, 8.648, 20.372], [3.803, 5.654, 16.731], [2.487, 0.671, 22.694], [9.515, 8.866, 20.37], [4.236, 8.684, 24.462], [5.997, 1.502, 16.47], [7.734, 3.435, 24.45], [5.999, 3.164, 20.335], [9.859, 2.325, 18.939], [9.488, 2.142, 24.079], [2.487, 8.645, 22.507], [4.234, 3.439, 24.448], [0.739, 10.056, 22.99], [0.49, 7.458, 20.204], [9.462, 5.267, 19.083], [2.447, 2.068, 14.618], [0.903, 6.039, 18.719], [7.804, 2.208, 20.428], [7.74, 4.808, 22.98], [0.737, 6.243, 24.508], [8.009, 7.594, 19.89], [4.238, 1.0, 24.507], [5.985, 3.398, 22.493], [5.985, 8.646, 22.507], [6.084, 1.26, 18.559], [7.628, 4.713, 20.849], [0.738, 0.998, 24.509], [0.74, 3.437, 24.448], [2.859, 7.06, 19.28], [2.488, 7.39, 24.086], [6.39, 4.135, 18.61], [7.743, 6.242, 24.511], [9.488, 0.665, 22.699], [5.99, 0.671, 22.697], [0.626, 7.407, 17.414], [5.317, 9.014, 18.725], [0.581, 4.756, 16.835], [2.323, 4.526, 18.735], [9.489, 5.921, 22.693], [9.486, 8.642, 22.506], [4.238, 6.244, 24.506], [9.436, 3.647, 20.341], [7.736, 10.056, 22.992], [5.988, 2.146, 24.078], [10.059, 3.714, 14.836], [2.736, 3.348, 20.285], [4.391, 1.893, 20.548], [0.713, 9.921, 20.914], [2.489, 2.147, 24.076], [2.435, 9.81, 18.76], [2.486, 5.923, 22.692], [4.815, 9.524, 14.71], [0.826, 4.264, 20.834], [8.307, 1.141, 18.771], [7.738, 0.997, 24.512], [9.489, 7.389, 24.086], [0.738, 8.684, 24.462], [5.99, 7.392, 24.088], [4.288, 4.442, 20.813], [7.733, 8.683, 24.464], [5.657, 6.696, 19.91], [4.353, 3.07, 13.087], [10.206, 6.168, 14.921], [2.896, 2.003, 18.592], [4.487, 0.18, 16.865], [8.558, 5.017, 16.39], [7.723, 9.941, 20.818], [1.387, 0.115, 13.798], [0.649, 9.554, 17.082], [6.272, 4.969, 15.905], [5.191, 8.056, 13.094], [4.999, 3.104, 16.288], [3.939, 8.217, 16.621], [9.017, 1.79, 14.657], [6.573, 1.276, 14.451], [9.954, 4.89, 15.789], [9.401, 9.949, 18.636], [7.958, 1.668, 16.793], [6.435, 6.615, 17.419], [-0.015, 0.621, 15.566], [2.619, 3.369, 16.839], [3.931, 9.557, 15.939], [2.501, 9.948, 15.672]]}, "notes_on_the_results": {"known_limit": "Where our DFT code holds a lanthanide's 4f shell in the core, it uses pslibrary's PAW files with an added f projector. That projector was set by agreement with VASP, so a repeat in VASP isn't wholly independent. "}, "run_times": ["melt and quench of 2 cells with the learned potential PET-MAD, 64 runs (166 atoms): 2,978 to 6,451 s each on 4 vCPUs (AMD EPYC, Intel Xeon).", "r²SCAN relaxation in our DFT code, 128 runs (166 atoms): 169 to 1,270 s each on 16 vCPUs (AMD EPYC, Intel Xeon).", "HSE06 single point in our DFT code, 3 runs (166 atoms): 434 to 578 s each on 16 vCPUs (AMD EPYC)."]}